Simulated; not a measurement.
{"formula": "AcCoRuO6", "space_group": "P312", "property": "magnetic ground state among collinear orders", "method": {"name": "r²SCAN+U (U = 2.3 eV on Co)", "program": "dft", "known_error": "On oxides and halides with a U in our tests, it told rightly whether a magnet has a net moment or is an antiferromagnet in 158 of 184, missed measured ordered moments by 0.3 μB on average, and gave an order to 10 of 11 that really have none."}, "notes": ["The moments are spins alone, and a site's is that within a sphere whose radius is about 0.4 of its atom's shortest bond. That holds only a third to three quarters of a 4d or 5d ion's spin.", "The values with spin–orbit coupling rest on a further run, with no atom moved and the spins started along c. All the others leave it out.", "The polarisation is averaged over about 0.1 eV.", "The magnetic orders were compared without spin–orbit coupling, which is strong on Ru, and can change which is lowest."], "caution": "Some of these results are doubtful; see the notes after them.", "values": {"magnetic_order": "ferromagnetic", "kind_of_order_is_decided_in_this_method": true, "net_moment_μB_per_formula_unit": 2.0, "magnetisation_T": 0.2, "site_moments_μB": {"Co": -0.09, "Ru": 1.15, "O": 0.07}, "spin_polarisation_at_fermi_level_percent": 100, "whole_band_gap_of_the_insulating_spin_eV": 1.14, "with_spin_orbit": {"sizes_of_spin_moments_μB": {"Ru": 1.14}, "net_spin_moment_μB_per_formula_unit": 1.99}, "without_it_on_the_same_k_points": {"sizes_of_spin_moments_μB": {"Ru": 1.15}, "net_spin_moment_μB_per_formula_unit": 2.0}, "list_of_orders": [{"order": "parallel spins", "energy_meV_per_magnetic_atom": 0}, {"order": "spins opposed in none of the Ru–Ru pairs at 5.06 Å and half at 5.32 Å", "energy_meV_per_magnetic_atom": 18.6}, {"order": "spins opposed in 2/3 of the Ru–Ru pairs at 5.06 Å and all at 5.32 Å", "energy_meV_per_magnetic_atom": 28}, {"order": "spins opposed in all of the Co–Ru pairs at 2.92 Å, none of the Ru–Ru pairs at 5.06 Å and all at 5.32 Å (3.0 μB on Co)", "energy_meV_per_magnetic_atom": 930}, {"order": "Co opposed to Ru (spins opposed in all of the Co–Ru pairs at 2.92 Å, none of the Ru–Ru pairs at 5.06 Å and none at 5.32 Å) (3.1 μB on Co)", "energy_meV_per_magnetic_atom": 936}]}, "structure": {"cell": {"a": 5.058, "c": 5.318}, "sites": [["Co", "1a", 0, 0, 0], ["Ac", "1d", "1/3", "2/3", 0.5], ["Ru", "1e", "2/3", "1/3", 0], ["O", "6l", 0.3288, 0.0477, 0.7997]], "relaxed_in": "r²SCAN+U (U = 2.3 eV on Co)", "starting_structure": "a calculated one from the Alexandria database"}, "ground_state": {"method": "r²SCAN+U", "program": "dft", "energy_above_hull_meV_per_atom": 10}, "notes_on_the_results": {"notes": ["By their coarse meshes of k-points, the list's energies can be several meV off.", "No state is clearly lower than this one, of those found from 19 collinear starts. The list's distances and energies, per Ru, are from rougher runs with fewer k-points, on the structure relaxed from parallel spins. With the two compared states relaxed and with the full k-points, the best other state (spins opposed in 2/3 of the Ru–Ru pairs at 5.06 Å and all at 5.32 Å) lies 6.2 meV per Ru higher. The list leaves out further states, from +40 up.", "The best other state, which lay at +28 meV per Ru in the rougher runs, has relaxed into a structure that differs from the ground state's by a strain of up to 1.8% and shifts of up to 0.04 Å. A start with parallel spins that is relaxed from there reaches no clearly lower form.", "The Ru ions lie on a symmetry axis and, by a rough count from the net moment, may have their d level partly filled. Uniform strains that split it led to no clearly lower state, but no run started from a Jahn–Teller distortion that alternates from ion to ion. So r²SCAN+U could have missed a gap that needs such a distortion, or an order of the orbitals or charges.", "It is a half-metal, with its gap in the minority spin.", "The crystal comes out as a metal with its U, which suits insulators: a U favours moments, and an order of charges or orbitals that would open a gap can be missed."]}}